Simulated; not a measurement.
{"formula": "CuScSnS3", "space_group": "Cmc2_1", "property": "relaxed structure and formation energy", "method": {"name": "r²SCAN", "program": "dft", "known_error": "On compounds other than oxides and halides in our tests, it missed measured formation enthalpies by 0.06 eV per atom and volumes by 1.6% on average. Its competing phases and elements may have used any of our builds. Put on one zero, their energies agreed within 0.13 meV per atom in nine of ten, but about one magnetic run in fifty ended in another state."}, "notes": ["A learned potential took the relaxation's first steps, and DFT finished it. No distortion of lower symmetry was looked for, except any that an order of spins or orbitals brings, so the crystal may be unstable against one.", "The values with spin–orbit coupling rest on a further run, with no atom moved. All the others leave it out.", "The hull is built from a list of measured and predicted phases of these elements, in the same method. Most of those were relaxed by a learned potential and then loosely by DFT, which in a few left the potential's cell as it was.", "In our tests the cohesive energies of 22 transition metals missed by 0.4 eV per atom on average, and a compound carries its elements' errors in proportion.", "A label such as S1 counts that element's sites, in the structure's order.", "The formation energy is relative to fcc Cu, hcp Sc (ferromagnetic in r²SCAN, unlike the real metal; the moments lower that metal by about 40 meV per Sc atom), grey Sn and orthorhombic S₈.", "Our list of phases has no other structure of this formula, so none was compared.", "r²SCAN puts Cu's and Ag's filled d levels too high, so such a compound's gap is typically 0.6 to 1.1 eV too narrow, and can close."], "structure": {"cell": {"a": 3.803, "b": 13.062, "c": 9.856}, "sites": [["Cu", "4a", 0, 0.0407, 0], ["Sc", "4a", 0, 0.496, 0.2575], ["Sn", "4a", 0, 0.2287, 0.4345], ["S", "4a", 0, 0.1232, 0.2066], ["S", "4a", 0, 0.1411, 0.812], ["S", "4a", 0, 0.4361, 0.0056]], "relaxed_in": "r²SCAN", "before_relaxation": {"source": "a calculated one, made by putting other elements into a structure from the Materials Project or the Crystallography Open Database and relaxing it with the learned potential PET-OMat", "space_group": "Cmc2_1", "cell": {"a": 3.813, "b": 13.133, "c": 9.882}, "sites": [["Cu", "4a", 0, 0.0396, 0], ["Sc", "4a", 0, 0.4981, 0.2576], ["Sn", "4a", 0, 0.232, 0.4372], ["S", "4a", 0, 0.1249, 0.2059], ["S", "4a", 0, 0.139, 0.8106], ["S", "4a", 0, 0.435, 0.0066]]}}, "values": {"formation_energy_eV_per_atom": -1.127, "energy_above_hull_meV_per_atom": 31, "cohesive_energy_eV_per_atom": 4.47, "band_gap_eV": 1.3, "gap_is_direct": false, "least_direct_gap_eV": 1.46, "density_g_per_cm3": 4.39, "volume_Å3_per_atom": 20.4, "magnetic_order": "none", "formation_energy_with_spin_orbit_eV_per_atom": -1.123, "band_gap_with_spin_orbit_eV": 1.3, "least_direct_gap_with_spin_orbit_eV": 1.43, "dimensions_of_bonding": 3, "is_polar": true, "nearest_neighbours_Å": {"Cu–S": 2.27, "Sc–S": 2.57, "Sn–S": 2.64}, "neighbours": {"Cu": "4 S (1 at 2.27, 1 at 2.30 and 2 at 2.34 Å) and 4 Sc (2 at 3.09 and 2 at 3.22 Å) [CuS₄ tetrahedron, angles 105 to 117°]", "Sc": "6 S (2 at 2.57, 2 at 2.60 and 2 at 2.67 Å) and 4 Cu (2 at 3.09 and 2 at 3.22 Å) [ScS₆ octahedron, angles 87 to 95°]", "Sn": "5 S (1 at 2.64, 2 at 2.82 and 2 at 2.96 Å)", "S1": "1 Cu at 2.30 Å, 2 Sc at 2.57 Å and 1 Sn at 2.64 Å", "S2": "1 Cu at 2.27 Å, 2 Sc at 2.67 Å and 2 Sn at 2.82 Å", "S3": "2 Cu at 2.34 Å (109° apart), 2 Sc at 2.60 Å and 2 Sn at 2.96 Å"}, "shortest_distances_of_other_pairs_Å": {"Cu–Sn": 3.58, "Cu–Cu": 3.8, "Sc–Sc": 3.8, "Sn–Sn": 3.8, "Sc–Sn": 3.9}, "lowest_mixture_of_other_formulas": [{"formula": "CuScS2", "space_group": "P3m1", "share_of_atoms": 0.667, "formation_energy_eV_per_atom": -1.493, "structure_is_from": "the Materials Project"}, {"formula": "SnS", "space_group": "Pnma", "share_of_atoms": 0.333, "formation_energy_eV_per_atom": -0.488, "structure_is_from": "the Materials Project"}], "energy_above_that_mixture_meV_per_atom": 31}, "notes_on_the_results": {"notes": ["Through its 4 S, Cu shares edges with 4 Sc and 1 Sn, and corners with 2 Cu (Cu–S–Cu 109°) and 5 Sn. Through its 6 S, Sc shares edges with 4 Cu, 2 Sc and 3 Sn, and corners with 2 Sc (Sc–S–Sc 143°) and 4 Sn. Through its 5 S, Sn shares edges with 1 Cu, 3 Sc and 2 Sn, and corners with 5 Cu and 4 Sc.", "No moments survive from a start with parallel spins.", "The band gap is indirect, from Γ to a point near k = (0, 1, 0.39). The least direct gap lies at a point near k = (0, 0.44, 0). Here k is in the reciprocal axes of the conventional cell."]}, "run_times": {"relaxation_and_ground_state": ["The learned potential PET-MAD, first guess at the structure, which DFT may not use (12 atoms): 17 s on 4 vCPUs (AMD EPYC).", "r²SCAN single point, 3 runs (12 atoms): from 11 s (160 k-points) to 21 s (48 k-points, spin-polarised) on 4 vCPUs, summing to 46 s.", "r²SCAN relaxation (12 atoms, 48 k-points, 5 steps): 16 s on 4 vCPUs (Intel Xeon 6975P-C).", "r²SCAN single point with band energies, 3 runs (12 atoms, 48 k-points): from 16 s (bands at 8 k-points) to 33 s (bands at 24 k-points) on 4 vCPUs, summing to 71 s.", "r²SCAN+SOC single point with band energies (12 atoms, 24 k-points, bands at 12 k-points): 32 s on 4 vCPUs (Intel Xeon 6975P-C).", "Together these used 12 vCPU-minutes."]}}